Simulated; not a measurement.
{"formula": "Y6Al7", "space_group": "R-3m", "property": "orbital make-up of the electronic states", "method": {"name": "r²SCAN, with Löwdin's projections of the states", "program": "our DFT code", "known_error": "In our tests on 61 crystals, our DFT code and VASP agreed within 0.05 eV on a centre and 1 point on a share nine times in ten, but another choice of orbitals often changes a share by 10 to 60% of itself, and typically moves a centre by 0.1 eV, or by 0.3 for an early metal's d and 0.7 for a metal's p."}, "notes": ["Our DFT code projects the states on free atoms' orbitals, made orthogonal by Löwdin's method, and our own script averages over energy, so counts and shares are approximate.", "A shell's centre is the mean energy of the middle 80% of its filled states, over all its element's atoms, and its marks are the means around their 10% and 90% points. Its count includes its share of the bonds, so a formally empty shell has one too.", "Energies are from the Fermi level, and states are counted down to −17 eV. A shell may have gaps between its marks, so its centre is a mean and needn't be a level. Weight in a distant band can pull a mark far out, and the centre too.", "Densities of states are of both spins, and are converged to about 5%, except beside narrow peaks and in dips. Those at the Fermi level are averaged over about 0.1 eV, so beside a steep edge they take in its tail.", "The rest of the states lies in shells that aren't named, such as most elements' outer s, or in no orbital, as between the atoms. Most metals' empty p shells aren't projected on, so their neighbours' counts and shares take in part of that weight.", "The d shell of Y is wide enough to take in part of the neighbours' states, so its weight in the filled states and at the Fermi level can be too high."], "caution": "The crystal's structure or ground state is in some doubt; see the notes after the results.", "structure": {"cell": {"a": 5.68, "c": 31.392}, "sites": [["Y", "6c", 0, 0, 0.1647], ["Y", "6c", 0, 0, 0.351], ["Y", "6c", 0, 0, 0.4491], ["Al", "3a", 0, 0, 0], ["Al", "18h", 0.1643, 0.8357, 0.7384]], "relaxed_in": "r²SCAN", "starting_structure": "a calculated one from the Alexandria database"}, "values": {"filled_shells": {"Y 4d": {"electrons_per_atom": 2.1, "centre_eV": -1.48, "lower_mark_eV": -4.5, "upper_mark_eV": -0.3}, "Al 3p": {"electrons_per_atom": 2.3, "centre_eV": -2.8, "lower_mark_eV": -6.5, "upper_mark_eV": -0.7}}, "states_at_the_fermi_level_per_eV_per_atom": 0.61, "mean_states_per_eV_per_atom_in_ranges_from_the_fermi_level": {"−1.5 to 0 eV": 0.7, "−0.3 to 0 eV": 0.59, "0 to 0.3 eV": 0.74, "0 to 1.5 eV": 0.64}, "shares_at_the_fermi_level_percent": {"Y 4d": 65, "Al 3p": 24, "the rest": 11}, "states_at_the_fermi_level_per_eV_per_atom_of_its_element": {"Y 4d": 0.86, "Al 3p": 0.27}}, "ground_state": {"method": "r²SCAN", "program": "our DFT code", "energy_above_hull_meV_per_atom": 67, "magnetic_order": "ferromagnetic", "kind_of_order_is_decided_in_this_method": false}, "notes_on_the_results": {"notes": ["Within 1.5 eV of the Fermi level the density of states, per eV and atom and averaged over about 0.1 eV, is highest (0.81) at −0.60 eV. Within 1.5 eV of the Fermi level it is lowest (0.46) at +0.80 eV.", "The remaining notes are on the crystal's structure and ground state.", "The magnetic order is undecided, since a rougher run with opposed spins, which are slight within the atomic spheres, ended near or below parallel spins and wasn't followed up. DFT often gives a metal weak moments that the real one lacks, so this one's may not be real."]}, "run_times": {"this_property": ["Our DFT code, r²SCAN single point with density of states (13 atoms, 7×7×7 k-mesh, 14×14×14 k-mesh for the density of states, spin-polarised): 63 s on 16 vCPUs (AMD EPYC)."]}}